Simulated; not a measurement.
{"material": "amorphous ZrSiO₄", "defect": "interstitial Li", "method": "These results are calculated by density functional theory, in the hybrid HSE06 unless a key names another functional. The film is modelled by 6 periodic cells, with no surface, which were chosen from 8 for a low energy, a wide gap and few dangling bonds. First the learned potential PET-MAD-S 1.6 quenched them from the melt at about 70 K/ps, with springs to keep hot anions from pairing. r²SCAN then aged each by keeping whichever of over 100 local disturbances lowered it, and r²SCAN+rVV10 relaxed it to zero stress. Plain r²SCAN then relaxed its atoms once more. Each site is a random hollow of a cell. The film only relaxes about the defect, and isn't melted or annealed with it, so an impurity that was there during growth may be bonded otherwise. The search can move the defect by a bond or more, and to another place at each charge. Our plane-wave PAW DFT code relaxed each charge at fixed volume and spin, first in r²SCAN (500 eV) from distorted starts and from the neighbouring charges' structures, and then in HSE06 (450 eV) from the best of those, at Γ. Spin–orbit coupling and zero-point motion are left out. Charged cells have Kumagai and Oba's correction, and vertical levels that of Gake et al., both in our own code, with the film's dielectric constants from perturbation theory in r²SCAN, at Γ in one to three of its cells.", "known_error": "In our tests, mostly on vacancies, H and main-group guests in oxides and nitrides, a site's thermodynamic level in HSE06 moved by 0.05 eV in VASP at the same structures (root mean square), by 0.2 in a cell four times as large, and by 0.2 with 60% more starts, which moved a mean of six sites by 0.1. Most hardly moved, and a few by 1 eV or more. Those starts moved HSE06's vertical levels by 0.4 eV, and formation energies in both HSE06 and r²SCAN by 0.2, apart from two sites in Si₃N₄. Where we compared them, HSE06's gaps of such cells lay from about 1.5 eV under measured ones (SiO₂ and AlN) to about 1 over (Nb₂O₅), so whether a level near an edge is in a real film's gap isn't settled.", "check_against_measurements": "In HSE06, eleven vertical levels in amorphous oxides were 0.9 eV from measured absorption, photoemission and detrapping energies (root mean square), which misses our bar of 0.6, though an absorption also has the attraction that these leave out. The error in a change was 1.2 eV, against 2.1 for predicting none. HSE06's thermodynamic levels in two silicate glasses failed against redox potentials in melts: under 80% of pairs were in order, and changes were worse than predicting none. A melt compensates each charge and these cells don't, and the errors follow the defect's charge, by about 1 eV for each unit.", "definitions": "A level is the Fermi level at which two relaxed charges are equal in energy, whatever barrier lies between them. A vertical level keeps the atoms of its first charge, and has no attraction between electron and hole. Each method's edges are its own highest filled and lowest empty levels of the same cell with nothing added. They can be tail states, and they and the film's own traps can lie on the miscoordinated atoms that a fast quench leaves. U is the level at which a charge gains an electron less that at which it loses one. It is given only at sites where every carrier is on or beside the defect, and the spin on the Li changes in both steps with no bond between anions made or broken, so its mean needn't be the difference of the mean levels. A carrier counts as spread if under about half of it lies in a sphere of 15 atoms' volume. So small a cell can't hold a shallow, hydrogen-like state. A state with no unpaired electron is spin-restricted. Each method has its own state of each charge, which is the lowest that it found, except that one with a spread carrier has to be 0.7 eV lower to count, and one with a carrier trapped elsewhere 0.5 eV. Charges that weren't tried can be lower, as the film itself can trap further carriers. A bond is any contact within 0.45 Å of the covalent radii's sum that no third atom bridges at over 80°. Formation energies have the Fermi level at the method's own valence edge, and exchange atoms with bcc Li. They leave out what the glass itself gained, where undoing the defect shows a gain. If the Li held all the change, its formal valence would be the charge.", "charges_tried": ["+1", "0"], "sites": 6, "levels": [{"charges": "+1/0", "above_valence_edge_in_hse06_ev": {"mean": 4.77, "standard_deviation": 0.15, "sites": 6}, "below_conduction_edge_in_hse06_ev": {"mean": 0.8, "standard_deviation": 0.13, "sites": 6}, "above_valence_edge_by_site_in_hse06_ev": [4.87, 4.86, 4.91, 4.52, 4.64, 4.8], "above_valence_edge_in_r2scan_ev": {"mean": 3.89, "standard_deviation": 0.18, "sites": 6}, "notes_on_hse06": ["At all 6 sites a carrier lies mainly on the film's atoms beyond the defect's first neighbours at charge 0, in a trap that the film has anyway or that the defect made."]}], "states_in_hse06": [{"charge": "+1", "sites_where_it_is_the_lowest_of_the_charges_tried_somewhere_in_the_gap": 6, "sites_by_unpaired_electrons": {"0": 6}, "bonds_of_the_added_Li": {"O": {"mean_number": 3.3, "mean_length_angstrom": 2.02}}, "formation_energy_in_r2scan_ev": {"mean": -4.86, "standard_deviation": 0.19, "sites": 6}}, {"charge": "0", "sites_by_where_its_carriers_lie": {"some trapped elsewhere in the film": 6}, "sites_where_it_is_the_lowest_of_the_charges_tried_somewhere_in_the_gap": 6, "sites_by_unpaired_electrons": {"1": 6}, "sites_by_element_with_most_spin": {"Zr": 6}, "spin_on_the_added_Li_where_the_state_has_unpaired_electrons": {"mean": 0.0, "standard_deviation": 0.0, "sites": 6}, "bonds_of_the_added_Li": {"O": {"mean_number": 3.2, "mean_length_angstrom": 1.99}}, "formation_energy_in_r2scan_ev": {"mean": -0.97, "standard_deviation": 0.15, "sites": 6}}], "film": {"cells": 6, "atoms_in_a_cell": {"O": 72, "Si": 18, "Zr": 18}, "atoms_of_all_its_cells_by_number_of_bonds_in_r2scan": {"O": {"2": 202, "3": 216, "4": 14}, "Si": {"4": 105, "5": 3}, "Zr": {"5": 14, "6": 57, "7": 35, "8": 2}}, "density_in_r2scan_rvv10_g_per_cm3": 3.78, "static_dielectric_constant_in_r2scan": 10.42, "electronic_dielectric_constant_in_r2scan": 3.32, "gap_in_hse06_ev": 5.57, "gap_in_r2scan_ev": 4.33, "cells_found_to_trap_one_hole_stably_with_nothing_added_in_hse06": "6 of 6", "level_of_that_hole_above_valence_edge_in_hse06_ev": {"mean": 0.85, "standard_deviation": 0.1, "sites": 6}, "cells_found_to_trap_one_electron_stably_with_nothing_added_in_hse06": "6 of 6", "level_of_that_electron_above_valence_edge_in_hse06_ev": {"mean": 5.01, "standard_deviation": 0.16, "sites": 6}}, "run_times": ["a batch of r²SCAN relaxations in our DFT code, 56 runs (108 to 109 atoms): 12 to 771 s each on 16 vCPUs (AMD EPYC).", "a batch of HSE06 relaxations in our DFT code, 25 runs (108 to 109 atoms): 30 to 755 s each on 16 vCPUs (AMD EPYC)."]}